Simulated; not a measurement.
{"formula": "TiBr3", "space_group": "P-1", "property": "magnetic ground state among collinear orders", "method": {"name": "r²SCAN+U+rVV10 (U = 1.4 eV on Ti)", "program": "dft", "known_error": "On oxides and halides with a U in our tests, it told rightly whether a magnet has a net moment or is an antiferromagnet in 158 of 184, missed measured ordered moments by 0.3 μB on average, and gave an order to 10 of 11 that really have none. Its competing phases and elements may have used any of our builds. Put on one zero, their energies agreed within 0.13 meV per atom in nine of ten, but about one magnetic run in fifty ended in another state."}, "notes": ["The moments are spins alone, and a site's is that within a sphere whose radius is about 0.4 of its atom's shortest bond.", "In our tests on five chlorides and bromides, the gap in r²SCAN with a U was up to 1.5 eV too narrow.", "A U can give moments to a compound with one d electron that really has none, as it does the metal SrVO₃, and VO₂, whose ions really pair.", "With a U, an order of the d orbitals can distort a crystal far more than it really does."], "caution": "Some of these results are doubtful; see the notes after them.", "structure": {"cell": {"a": 6.449, "b": 6.59, "c": 7.203, "alpha": 90.98, "beta": 116.03, "gamma": 119.29}, "sites": [["Ti", "2i", 0.1632, 0.3258, 0.0007], ["Br", "2i", 0.014, 0.4308, 0.2409], ["Br", "2i", 0.3105, 0.0794, 0.2406], ["Br", "2i", 0.3351, 0.2698, 0.7589]], "relaxed_in": "r²SCAN+U+rVV10 (U = 1.4 eV on Ti)", "starting_structure": "a measured one from the Crystallography Open Database"}, "values": {"magnetic_order": "ferromagnetic", "kind_of_order_is_decided_in_this_method": false, "net_moment_μB_per_formula_unit": 1.0, "magnetisation_T": 0.1, "site_moments_μB": {"Ti": 0.89}, "list_of_orders": [{"order": "parallel spins", "energy_meV_per_magnetic_atom": 0}, {"order": "spins opposed in none of the Ti–Ti pairs at 3.74 Å, none at 3.80 Å, all at 6.17 Å and all at 7.19 Å", "energy_meV_per_magnetic_atom": 0.2}, {"order": "spins opposed in none of the Ti–Ti pairs at 3.74 Å, half at 3.80 Å, none at 6.17 Å and all at 7.19 Å", "energy_meV_per_magnetic_atom": 1.3}, {"order": "spins opposed in none of the Ti–Ti pairs at 3.74 Å, half at 3.80 Å, none at 6.17 Å and none at 7.19 Å", "energy_meV_per_magnetic_atom": 1.4}, {"order": "spins opposed in all of the Ti–Ti pairs at 3.74 Å, none at 3.80 Å, none at 6.17 Å and all at 7.19 Å", "energy_meV_per_magnetic_atom": 1.8}]}, "ground_state": {"method": "r²SCAN+U+rVV10", "program": "dft", "energy_above_hull_meV_per_atom": 0}, "notes_on_the_results": {"notes": ["By their coarse meshes of k-points, the list's energies can be several meV off.", "The crystal's relaxation began in space group R-3 with 8 atoms in the primitive cell, and didn't keep that symmetry.", "The magnetic order is undecided, since the lowest states are too close to rank with confidence. One of them has opposed spins and no net moment, and the values are for another.", "No state is clearly lower than this one, of those found from 18 collinear starts. The list's distances and energies, per Ti, are from rougher runs with fewer k-points, on the structure relaxed from parallel spins. With the two compared states relaxed and with the full k-points, the best other state (spins opposed in all of the pairs at 3.74 Å, none at 3.80 Å, none at 6.17 Å and all at 7.19 Å) lies 0.2 meV per Ti lower. That is so slight that parallel spins are shown by convention. The gap depends on the order: in r²SCAN+U+rVV10 and on the same k-points, another state, with opposed spins and no net moment, has a gap that is 0.09 eV wider. In the rougher runs, an opposed order at +2.9 meV per Ti has a gap in r²SCAN+U+rVV10 that is 0.20 eV wider than parallel spins'. The list leaves out further states, from +1.4 up.", "The electrons with a U may settle in several states, and this is the lowest that a search found in this cell. The orbitals with a U have less symmetry than the starting structure, and the atoms were free to follow. A run that starts from free atoms' orbitals, with high parallel spins, ends instead in another insulating state. That lies 3 meV per atom above the lowest state that a search of the orbitals finds, with both on a starting guess that a learned potential had relaxed and DFT hadn't."]}}